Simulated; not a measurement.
{"formula": "Sr5V3O13", "space_group": "P6_3/m", "property": "magnetic ground state among collinear orders", "method": {"name": "r²SCAN", "program": "dft", "known_error": "On insulators without a U in our tests, it told rightly whether a magnet has a net moment or is an antiferromagnet in 124 of 135, missed measured ordered moments by 0.4 μB on average, and gave an order to 9 of 22 that really have none. Its competing phases and elements may have used one too. Put on one zero, their energies agreed within 0.13 meV per atom in nine of ten, but about one magnetic run in fifty ended in another state."}, "notes": ["The moments are spins alone, and a site's is that within a sphere whose radius is about 0.4 of its atom's shortest bond.", "A label such as O1 counts that element's sites, in the structure's order.", "Where the moments lie on non-metals, the gap in r²SCAN can be far narrower than a hybrid functional's."], "caution": "Some of these results are doubtful; see the notes after them.", "values": {"magnetic_order": "antiferromagnetic", "kind_of_order_is_decided_in_this_method": true, "net_moment_μB_per_formula_unit": 0.0, "site_moments_μB": {"O1": [0.89, -0.89]}, "list_of_orders": [{"order": "the ground state's order (spins opposed in all of the O1–O1 pairs at 3.71 Å and none at 10.07 Å)", "energy_meV_per_magnetic_atom": -5.1}, {"order": "spins opposed in all of the O1–O1 pairs at 3.71 Å and 2/3 at 10.07 Å", "energy_meV_per_magnetic_atom": -5.1}, {"order": "spins opposed in half of the O1–O1 pairs at 3.71 Å and none at 10.07 Å", "energy_meV_per_magnetic_atom": -2.6}, {"order": "spins opposed in half of the O1–O1 pairs at 3.71 Å and 2/3 at 10.07 Å", "energy_meV_per_magnetic_atom": -2.6}, {"order": "parallel spins", "energy_meV_per_magnetic_atom": 0}]}, "structure": {"cell": {"a": 10.072, "c": 7.426}, "sites": [["Sr", "4f", "1/3", "2/3", 0.0014], ["Sr", "6h", 0.0097, 0.2561, 0.25], ["V", "6h", 0.3996, 0.3665, 0.25], ["O", "2a", 0, 0, 0.25], ["O", "6h", 0.1625, 0.6787, 0.25], ["O", "6h", 0.5327, 0.1292, 0.25], ["O", "12i", 0.094, 0.3433, 0.5669]], "relaxed_in": "r²SCAN", "starting_structure": "a calculated one from the Alexandria database"}, "ground_state": {"method": "r²SCAN", "program": "dft", "energy_above_hull_meV_per_atom": 20}, "notes_on_the_results": {"notes": ["By their coarse meshes of k-points, the list's energies can be several meV off.", "Spins are opposed in all of the O1–O1 pairs at 3.71 Å. The spins form alternating (001) layers, 3.7 Å apart.", "This is the lowest state found from seven collinear starts. The list's distances and energies, per magnetic atom, are from rougher runs with fewer k-points, on the structure relaxed from parallel spins. With the full k-points, and relaxed only where that promised a gain, this state lies 5.2 meV per magnetic atom below parallel spins. Relaxing this order promised next to no gain, so its structure is the one to which the parallel start relaxed. The list leaves out further states, from 0.0 up. The atoms that count as magnetic here are 8% of the O."]}}